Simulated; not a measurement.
{"formula": "ZrRhSb", "space_group": "F-43m", "property": "point defect", "of": {"defect": "Ge on Sb's site"}, "method": {"name": "r²SCAN supercell at one k-point, searched from several starting structures in PBEsol, corrected for its size, and set against HSE06's band edges", "program": "VASP 6.6.1, with our DFT code for the band edges and the permittivity, and pydefect 0.10.1 for the correction", "known_error": "Twenty-four acceptors' levels were 0.26 eV from measured ones on average, and mostly too deep; formation energies were 0.5 eV off for Schottky and Frenkel pairs, nearly all in halides, and a like calculation of neutral oxygen vacancies was 0.8 eV off."}, "notes": ["Charges from +1 to −1 were calculated, in a supercell of 48 atoms whose images lie 10.9 Å apart. There, at one mean-value k-point, away from Γ, VASP relaxed eight defect structures with PBEsol, and then, with r²SCAN, the best at each charge that the defect held. A relaxation stops, often at its first step in the second functional, once it is predicted to gain under 4 meV more in the first or 8 meV in the second, and that gain is counted. One that runs out of steps may have up to 50 meV left. The size correction (after Kumagai and Oba) uses a static permittivity of 22.", "This method can miss carriers that trap themselves on low-spin Co in its oxides, so it may miss one on Rh here, and a shallow level may in truth be deep.", "Only the nearest neighbours are listed, so longer bonds may be left out.", "The remaining notes are on the crystal's structure and ground state.", "The gap in r²SCAN is typically 20 to 30% too narrow, by our tests."], "structure": {"cell": {"a": 6.296}, "sites": [["Zr", "4a", 0, 0, 0], ["Rh", "4c", 0.25, 0.25, 0.25], ["Sb", "4b", 0.5, 0.5, 0.5]], "relaxed_in": "r²SCAN", "starting_structure": "a calculated one from the Materials Project"}, "values": {"host_band_gap_eV": 1.54, "stable_charges": [0, -1], "transition_levels": [{"charges": "0/-1", "above_valence_band_eV": 0.03, "below_conduction_band_eV": 1.51, "kind": "shallow acceptor"}], "formation_energy_with_fermi_level_at_valence_band_top_eV": {"0": 0.87, "-1": 0.89}, "formation_energy_with_fermi_level_in_mid_gap_eV": 0.12, "growth_for_these_energies": {"favours_the_defect": "most", "chemical_potentials_from_elements_at_0_K_eV": {"Ge": -0.01, "Sb": -0.41}, "in_equilibrium_with": ["solid ZrRhGe from the Materials Project"]}}, "ground_state": {"method": "r²SCAN", "program": "our DFT code", "energy_above_hull_meV_per_atom": 0, "magnetic_order": "none"}, "notes_on_the_results": {"notes": ["Aligned by the mean electrostatic potential, HSE06's valence-band top lies 0.20 eV below r²SCAN's, and its conduction-band bottom 0.01 eV above r²SCAN's, whose gap is 1.32 eV with the supercell's settings. These values leave out spin–orbit coupling, which narrows the ground state's gap by 0.05 eV. Unless it is said below, a deep level stays put while those edges move, so its depth changes by that edge's shift.", "The level (0/−1) is shallow: no deeper state of its hole was found by a search that began in PBEsol, and a hydrogen-like model with a calculated band mass of 0.89 free-electron masses binds it by roughly 0.026 eV.", "At a charge of −1, it has 4 Rh at 2.70 Å and 6 Zr at 3.09 Å, where Sb had 4 Rh at 2.73 Å and 6 Zr at 3.15 Å.", "With the Fermi level less than 0.65 eV below the conduction-band bottom its energy is below zero, so it would form until it had pushed the Fermi level back."]}, "run_times": {"this_property": ["Our DFT code, r²SCAN single point (3 atoms, 5×5×5 k-mesh): 5 s on 4 vCPUs (Intel Xeon).", "Our DFT code, HSE06 single point with band energies (3 atoms, 6×6×6 k-mesh, bands at 3 k-points): 20 s on 16 vCPUs (Intel Xeon).", "Our DFT code, r²SCAN single point with band energies (3 atoms, 7×7×7 k-mesh, bands at 4 k-points): 7 s on 4 vCPUs (Intel Xeon).", "Our DFT code, r²SCAN DFPT Γ-point phonons, permittivity and Born charges with their ground state (3 atoms, 6×6×6 k-mesh, further k-points of its own for the field's response): 19 s on 4 vCPUs (AMD EPYC).", "pydefect, finite-size charge corrections, 7 runs: 2 s each on 4 vCPUs (AMD EPYC), summing to 14 s.", "Its runs, timed or not, include those on the perfect crystal, and any on an element, but not those behind its hull of competing phases."]}}